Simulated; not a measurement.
{"material": "amorphous Si₀.₅Ta₀.₅O₁.₉₃N₀.₂₁ on GaN", "family": "amorphous insulators on GaN and silicon carbide", "design": {"channel": "GaN", "host": "Si", "guest": "Ta", "share": 0.5, "nitrogen": 0.1}, "what": "one periodic stack of amorphous Si₀.₅Ta₀.₅O₁.₉₃N₀.₂₁ and GaN(0001), with two interfaces", "formula": "Ga120Ta18H18N128O78Si18", "method": "Quenched from the melt with the learned potential PET-MAD, and partly relaxed in r²SCAN with the channel's inner planes held. The barriers use this stack's line-up, HSE06 edges for the channel, and dielectric-dependent PBE0 edges for the vibrating glass. The channel is two mirrored halves, whose backs are capped with hydrogen and face each other across a gap.", "check_against_measurements": {"summary": "Barriers for holes were compared with 18 photoemission values from three groups, mostly of simple oxides on GaN. A change of insulator within one group's values was 0.63 eV off, against 1.03 eV for predicting no change, but among the metal oxides alone it was hardly better than predicting no change. Barriers for electrons failed the same check (1.6 eV off, no better than no change), and oxynitrides, the interface's own dipole and the other properties are unchecked.", "properties": {"barrier for holes": {"bar": "missed, with an error in a change of 0.63 eV, where 0.5 was allowed and predicting no change gives 1.03", "least_change_taken_as_resolved": "0.65 eV"}}, "failed": {"barrier for electrons": "an error in a change of 1.63 eV, against a bar of 0.50 and 1.60 for predicting no change"}}, "known_limit": "Against 12 measured cases on GaN and SiC, ten of this method's conduction edges were within about 0.8 eV, as often high as low. MgO's was about 3 eV too low, and that of an oxide of Al and Ti 1.5 eV too high. So a change in the barrier for electrons between insulators was no better than predicting none.", "caveats": ["By our own rule, a cell is partly crystallised if its cations' strongest Bragg peak is over half a perfect crystal's. Glassy ones have 0.15 to 0.4 of it, and some lie between.", "The hybrid's gaps of these glasses can miss those of real films by about 2 eV either way. Silica's is 9.9 eV against a measured 8.9 (Afanas'ev and Stesmans, 2000), and MgO's barriers on GaN are 2.3 eV for holes and 0.1 for electrons, against a measured 1.2 and 2.8 (Supardan and colleagues, 2019)."], "against_photoemission": "This very pair wasn't compared. In the check's SiO₂ on GaN, the barrier for holes is within 0.1 eV of the median of 2 series of measurements (whose values span 1.2 eV). In the check's Ta₂O₅ on GaN, the insulator's conduction edge over the channel's valence edge is 0.78 eV above one group's measured value, and the barrier for holes is 0.44 eV above one group's measured value. Nitrogen moves the valence edge, and this design may miss by another amount.", "quench_ps": 13.8, "partly_crystallised": false, "strongest_bragg_peak_of_the_cations": 0.209, "barriers_ev": {"electrons": 1.216, "holes": 1.785}, "r2scan_gap_at_one_k_point_ev": 2.069, "largest_force_left_ev_angstrom": 0.055, "structure_from_learned_potential": {"lattice_angstrom": [[9.567, 5.524, 0.0], [-9.567, 5.524, 0.0], [0.0, 0.0, 46.978]], "sites_fractional": [["Ga", 0.0021, 0.5021, 0.5985], ["Ga", 0.1617, 0.8316, 0.5945], ["Ga", 0.9995, 0.0019, 0.5955], ["Ga", 0.1629, 0.3334, 0.5981], ["Ga", 0.3328, 0.673, 0.5966], ["Ga", 0.3419, 0.1684, 0.6], ["Ga", 0.5025, 0.5036, 0.5956], ["Ga", 0.6648, 0.836, 0.5967], ["Ga", 0.4932, 0.0131, 0.5966], ["Ga", 0.6744, 0.3371, 0.5978], ["Ga", 0.8324, 0.6686, 0.5962], ["Ga", 0.835, 0.1708, 0.5983], ["N", 0.1644, 0.6656, 0.5821], ["N", 0.3242, 0.9992, 0.5817], ["N", 0.1723, 0.17, 0.5843], ["N", 0.3332, 0.5022, 0.5851], ["N", 0.4997, 0.8439, 0.5846], ["N", 0.5039, 0.3363, 0.5847], ["N", 0.6643, 0.6686, 0.5821], ["N", 0.8319, 0.0029, 0.5838], ["N", 0.6681, 0.168, 0.5833], ["N", 0.837, 0.5034, 0.5838], ["N", 0.9961, 0.8346, 0.5826], ["N", 0.0001, 0.3357, 0.5833], ["Ga", 0.1657, 0.6656, 0.5416], ["Ga", 0.3322, 0.0003, 0.5412], ["Ga", 0.1685, 0.1676, 0.5427], ["Ga", 0.3327, 0.4999, 0.5425], ["Ga", 0.5, 0.8352, 0.5425], ["Ga", 0.5002, 0.3327, 0.5426], ["Ga", 0.6666, 0.6669, 0.5413], ["Ga", 0.833, 0.0009, 0.5422], ["Ga", 0.6674, 0.1667, 0.5422], ["Ga", 0.8343, 0.5001, 0.5424], ["Ga", 0.9994, 0.8334, 0.5415], ["Ga", 0.9999, 0.3338, 0.5423], ["N", 0.0, 0.5, 0.5283], ["N", 0.1667, 0.8333, 0.5283], ["N", 0.0, 0.0, 0.5283], ["N", 0.1667, 0.3333, 0.5283], ["N", 0.3333, 0.6667, 0.5283], ["N", 0.3333, 0.1667, 0.5283], ["N", 0.5, 0.5, 0.5283], ["N", 0.6667, 0.8333, 0.5283], ["N", 0.5, 0.0, 0.5283], ["N", 0.6667, 0.3333, 0.5283], ["N", 0.8333, 0.6667, 0.5283], ["N", 0.8333, 0.1667, 0.5283], ["Ga", 0.0, 0.5, 0.4867], ["Ga", 0.1667, 0.8333, 0.4867], ["Ga", 0.0, 0.0, 0.4867], ["Ga", 0.1667, 0.3333, 0.4867], ["Ga", 0.3333, 0.6667, 0.4867], ["Ga", 0.3333, 0.1667, 0.4867], ["Ga", 0.5, 0.5, 0.4867], ["Ga", 0.6667, 0.8333, 0.4867], ["Ga", 0.5, 0.0, 0.4867], ["Ga", 0.6667, 0.3333, 0.4867], ["Ga", 0.8333, 0.6667, 0.4867], ["Ga", 0.8333, 0.1667, 0.4867], ["N", 0.1667, 0.6667, 0.473], ["N", 0.3333, 1.0, 0.473], ["N", 0.1667, 0.1667, 0.473], ["N", 0.3333, 0.5, 0.473], ["N", 0.5, 0.8333, 0.473], ["N", 0.5, 0.3333, 0.473], ["N", 0.6667, 0.6667, 0.473], ["N", 0.8333, 1.0, 0.473], ["N", 0.6667, 0.1667, 0.473], ["N", 0.8333, 0.5, 0.473], ["N", 0.0, 0.8333, 0.473], ["N", 1.0, 0.3333, 0.473], ["Ga", 0.1667, 0.6667, 0.4314], ["Ga", 0.3333, 1.0, 0.4314], ["Ga", 0.1667, 0.1667, 0.4314], ["Ga", 0.3333, 0.5, 0.4314], ["Ga", 0.5, 0.8333, 0.4314], ["Ga", 0.5, 0.3333, 0.4314], ["Ga", 0.6667, 0.6667, 0.4314], ["Ga", 0.8333, 1.0, 0.4314], ["Ga", 0.6667, 0.1667, 0.4314], ["Ga", 0.8333, 0.5, 0.4314], ["Ga", 0.0, 0.8333, 0.4314], ["Ga", 1.0, 0.3333, 0.4314], ["N", 0.0, 0.5, 0.4178], ["N", 0.1667, 0.8333, 0.4178], ["N", 0.0, 0.0, 0.4178], ["N", 0.1667, 0.3333, 0.4178], ["N", 0.3333, 0.6667, 0.4178], ["N", 0.3333, 0.1667, 0.4178], ["N", 0.5, 0.5, 0.4178], ["N", 0.6667, 0.8333, 0.4178], ["N", 0.5, 0.0, 0.4178], ["N", 0.6667, 0.3333, 0.4178], ["N", 0.8333, 0.6667, 0.4178], ["N", 0.8333, 0.1667, 0.4178], ["Ga", 0.0, 0.5, 0.3761], ["Ga", 0.1667, 0.8333, 0.3761], ["Ga", 0.0, 0.0, 0.3761], ["Ga", 0.1667, 0.3333, 0.3761], ["Ga", 0.3333, 0.6667, 0.3761], ["Ga", 0.3333, 0.1667, 0.3761], ["Ga", 0.5, 0.5, 0.3761], ["Ga", 0.6667, 0.8333, 0.3761], ["Ga", 0.5, 0.0, 0.3761], ["Ga", 0.6667, 0.3333, 0.3761], ["Ga", 0.8333, 0.6667, 0.3761], ["Ga", 0.8333, 0.1667, 0.3761], ["N", 0.1667, 0.6667, 0.3625], ["N", 0.3333, 1.0, 0.3625], ["N", 0.1667, 0.1667, 0.3625], ["N", 0.3333, 0.5, 0.3625], ["N", 0.5, 0.8333, 0.3625], ["N", 0.5, 0.3333, 0.3625], ["N", 0.6667, 0.6667, 0.3625], ["N", 0.8333, 1.0, 0.3625], ["N", 0.6667, 0.1667, 0.3625], ["N", 0.8333, 0.5, 0.3625], ["N", 0.0, 0.8333, 0.3625], ["N", 1.0, 0.3333, 0.3625], ["H", 0.3333, 1.0, 0.3408], ["H", 0.1667, 0.1667, 0.3408], ["H", 0.3333, 0.5, 0.3408], ["H", 0.5, 0.8333, 0.3408], ["H", 0.6667, 0.6667, 0.3408], ["H", 0.6667, 0.1667, 0.3408], ["H", 0.8333, 0.5, 0.3408], ["H", 0.0, 0.8333, 0.3408], ["H", 1.0, 0.3333, 0.3408], ["Ga", 0.9985, 0.5028, 0.0004], ["Ga", 0.1715, 0.8373, 0.0001], ["Ga", 0.9942, 0.0004, 0.0023], ["Ga", 0.179, 0.3323, 0.9993], ["Ga", 0.3268, 0.6567, 0.0022], ["Ga", 0.3247, 0.1742, 0.0005], ["Ga", 0.5061, 0.5025, 0.9986], ["Ga", 0.6633, 0.8329, 0.9994], ["Ga", 0.4991, 0.0034, 0.0001], ["Ga", 0.6719, 0.3354, 0.0029], ["Ga", 0.8354, 0.6677, 0.0005], ["Ga", 0.8302, 0.1642, 0.995], ["N", 0.1666, 0.6705, 0.0149], ["N", 0.333, 0.0084, 0.0129], ["N", 0.159, 0.1633, 0.0166], ["N", 0.3395, 0.4965, 0.0145], ["N", 0.494, 0.8308, 0.0123], ["N", 0.5006, 0.3331, 0.0131], ["N", 0.6676, 0.6689, 0.0131], ["N", 0.8267, 1.0, 0.0135], ["N", 0.6698, 0.1655, 0.0143], ["N", 0.8347, 0.5042, 0.0154], ["N", 0.0032, 0.8358, 0.0131], ["N", 0.0036, 0.3321, 0.0097], ["Ga", 0.1664, 0.6674, 0.0557], ["Ga", 0.3334, 0.0014, 0.0549], ["Ga", 0.1659, 0.1664, 0.0566], ["Ga", 0.3342, 0.4987, 0.0556], ["Ga", 0.4996, 0.8332, 0.0547], ["Ga", 0.4999, 0.3335, 0.055], ["Ga", 0.6664, 0.6668, 0.0548], ["Ga", 0.832, 0.0007, 0.0549], ["Ga", 0.668, 0.1661, 0.0552], ["Ga", 0.8341, 0.5012, 0.0561], ["Ga", 0.0009, 0.8337, 0.0551], ["Ga", 0.9999, 0.3319, 0.0535], ["N", 0.0, 0.5, 0.0689], ["N", 0.1667, 0.8333, 0.0689], ["N", 0.0, 0.0, 0.0689], ["N", 0.1667, 0.3333, 0.0689], ["N", 0.3333, 0.6667, 0.0689], ["N", 0.3333, 0.1667, 0.0689], ["N", 0.5, 0.5, 0.0689], ["N", 0.6667, 0.8333, 0.0689], ["N", 0.5, 0.0, 0.0689], ["N", 0.6667, 0.3333, 0.0689], ["N", 0.8333, 0.6667, 0.0689], ["N", 0.8333, 0.1667, 0.0689], ["Ga", 0.0, 0.5, 0.1106], ["Ga", 0.1667, 0.8333, 0.1106], ["Ga", 0.0, 0.0, 0.1106], ["Ga", 0.1667, 0.3333, 0.1106], ["Ga", 0.3333, 0.6667, 0.1106], ["Ga", 0.3333, 0.1667, 0.1106], ["Ga", 0.5, 0.5, 0.1106], ["Ga", 0.6667, 0.8333, 0.1106], ["Ga", 0.5, 0.0, 0.1106], ["Ga", 0.6667, 0.3333, 0.1106], ["Ga", 0.8333, 0.6667, 0.1106], ["Ga", 0.8333, 0.1667, 0.1106], ["N", 0.1667, 0.6667, 0.1242], ["N", 0.3333, 1.0, 0.1242], ["N", 0.1667, 0.1667, 0.1242], ["N", 0.3333, 0.5, 0.1242], ["N", 0.5, 0.8333, 0.1242], ["N", 0.5, 0.3333, 0.1242], ["N", 0.6667, 0.6667, 0.1242], ["N", 0.8333, 1.0, 0.1242], ["N", 0.6667, 0.1667, 0.1242], ["N", 0.8333, 0.5, 0.1242], ["N", 0.0, 0.8333, 0.1242], ["N", 1.0, 0.3333, 0.1242], ["Ga", 0.1667, 0.6667, 0.1659], ["Ga", 0.3333, 1.0, 0.1659], ["Ga", 0.1667, 0.1667, 0.1659], ["Ga", 0.3333, 0.5, 0.1659], ["Ga", 0.5, 0.8333, 0.1659], ["Ga", 0.5, 0.3333, 0.1659], ["Ga", 0.6667, 0.6667, 0.1659], ["Ga", 0.8333, 1.0, 0.1659], ["Ga", 0.6667, 0.1667, 0.1659], ["Ga", 0.8333, 0.5, 0.1659], ["Ga", 0.0, 0.8333, 0.1659], ["Ga", 1.0, 0.3333, 0.1659], ["N", 0.0, 0.5, 0.1795], ["N", 0.1667, 0.8333, 0.1795], ["N", 0.0, 0.0, 0.1795], ["N", 0.1667, 0.3333, 0.1795], ["N", 0.3333, 0.6667, 0.1795], ["N", 0.3333, 0.1667, 0.1795], ["N", 0.5, 0.5, 0.1795], ["N", 0.6667, 0.8333, 0.1795], ["N", 0.5, 0.0, 0.1795], ["N", 0.6667, 0.3333, 0.1795], ["N", 0.8333, 0.6667, 0.1795], ["N", 0.8333, 0.1667, 0.1795], ["Ga", 0.0, 0.5, 0.2211], ["Ga", 0.1667, 0.8333, 0.2211], ["Ga", 0.0, 0.0, 0.2211], ["Ga", 0.1667, 0.3333, 0.2211], ["Ga", 0.3333, 0.6667, 0.2211], ["Ga", 0.3333, 0.1667, 0.2211], ["Ga", 0.5, 0.5, 0.2211], ["Ga", 0.6667, 0.8333, 0.2211], ["Ga", 0.5, 0.0, 0.2211], ["Ga", 0.6667, 0.3333, 0.2211], ["Ga", 0.8333, 0.6667, 0.2211], ["Ga", 0.8333, 0.1667, 0.2211], ["N", 0.1667, 0.6667, 0.2348], ["N", 0.3333, 1.0, 0.2348], ["N", 0.1667, 0.1667, 0.2348], ["N", 0.3333, 0.5, 0.2348], ["N", 0.5, 0.8333, 0.2348], ["N", 0.5, 0.3333, 0.2348], ["N", 0.6667, 0.6667, 0.2348], ["N", 0.8333, 1.0, 0.2348], ["N", 0.6667, 0.1667, 0.2348], ["N", 0.8333, 0.5, 0.2348], ["N", 0.0, 0.8333, 0.2348], ["N", 1.0, 0.3333, 0.2348], ["H", 0.3333, 1.0, 0.2565], ["H", 0.1667, 0.1667, 0.2565], ["H", 0.3333, 0.5, 0.2565], ["H", 0.5, 0.8333, 0.2565], ["H", 0.6667, 0.6667, 0.2565], ["H", 0.6667, 0.1667, 0.2565], ["H", 0.8333, 0.5, 0.2565], ["H", 0.0, 0.8333, 0.2565], ["H", 1.0, 0.3333, 0.2565], ["Ta", 0.349, 0.3137, 0.8718], ["N", 0.8494, 0.3192, 0.6918], ["O", 0.8577, 0.4906, 0.7322], ["Ta", 0.6317, 0.8033, 0.7061], ["Ta", 0.1454, 0.456, 0.7564], ["Ta", 0.7469, 0.1832, 0.8662], ["O", 0.8602, 0.885, 0.9169], ["O", 0.1515, 0.8119, 0.633], ["O", 0.7231, 0.868, 0.827], ["O", 0.1693, 0.5216, 0.6794], ["O", 0.5125, 0.4892, 0.9594], ["N", 0.2661, 0.2529, 0.9652], ["O", 0.1422, 0.2135, 0.8709], ["O", 0.9722, 0.855, 0.8142], ["O", 0.2735, 0.511, 0.7268], ["O", 0.0012, 0.5584, 0.9635], ["O", 0.7947, 0.6207, 0.8428], ["O", 0.1543, 0.732, 0.7303], ["O", 0.0957, 0.023, 0.6898], ["N", 0.0679, 0.7638, 0.9172], ["Si", 0.83, 0.3297, 0.7263], ["Ta", 0.4071, 0.0529, 0.829], ["O", 0.6693, 0.0178, 0.778], ["Si", 0.4287, 0.8676, 0.9049], ["O", 0.3534, 0.6443, 0.8261], ["O", 0.5544, 0.9328, 0.7166], ["Si", 0.1909, 0.2462, 0.8014], ["Si", 0.0185, 0.2095, 0.89], ["O", 0.5109, 0.0385, 0.9618], ["N", 0.615, 0.7126, 0.7393], ["Si", 0.4538, 0.9766, 0.6979], ["O", 0.9603, 0.3331, 0.7451], ["O", 0.7358, 0.5831, 0.9032], ["Si", 0.3104, 0.5341, 0.6929], ["O", 0.0256, 0.508, 0.6378], ["Si", 0.7633, 0.7446, 0.7541], ["O", 0.4196, 0.0491, 0.7252], ["O", 0.4935, 0.2507, 0.9388], ["O", 0.1285, 0.5192, 0.9111], ["O", 0.89, 0.7655, 0.7322], ["O", 0.3007, 0.36, 0.825], ["Ta", 0.7699, 0.7284, 0.8131], ["Ta", 0.6388, 0.1973, 0.9418], ["O", 0.1356, 0.8576, 0.7724], ["O", 0.9914, 0.0335, 0.9637], ["O", 0.0055, 0.0165, 0.6345], ["O", 0.9888, 0.3328, 0.8755], ["Si", 0.2107, 0.7638, 0.7639], ["O", 0.2958, 0.8554, 0.8302], ["N", 0.0298, 0.2056, 0.6878], ["O", 0.0079, 0.6705, 0.6799], ["O", 0.4538, 0.1098, 0.6277], ["O", 0.3772, 0.8644, 0.7664], ["Si", 0.2098, 0.913, 0.9281], ["Si", 0.4185, 0.3423, 0.9438], ["O", 0.5988, 0.9592, 0.9093], ["Si", 0.2969, 0.7234, 0.8468], ["O", 0.5136, 0.3042, 0.6727], ["O", 0.8401, 0.6937, 0.9619], ["O", 0.0515, 0.0598, 0.7431], ["Si", 0.9952, 0.0617, 0.7099], ["Ta", 0.9733, 0.6669, 0.7173], ["O", 0.6519, 0.7966, 0.6345], ["O", 0.3512, 0.9618, 0.9084], ["O", 0.8137, 0.142, 0.8317], ["Si", 0.4339, 0.3776, 0.6589], ["O", 0.5444, 0.3682, 0.8677], ["Ta", 0.0534, 0.9684, 0.7793], ["O", 0.5542, 0.075, 0.8512], ["Si", 0.6826, 0.6808, 0.6479], ["Si", 0.5629, 0.2097, 0.6536], ["O", 0.0184, 0.1339, 0.8019], ["Ta", 0.7543, 0.9762, 0.9324], ["Ta", 0.1232, 0.1538, 0.6587], ["O", 0.3173, 0.6906, 0.6346], ["O", 0.8477, 0.1973, 0.6369], ["O", 0.2104, 0.3536, 0.7767], ["O", 0.1264, 0.3119, 0.6371], ["O", 0.6942, 0.327, 0.6362], ["O", 0.7299, 0.3465, 0.9656], ["O", 0.3341, 0.1441, 0.8496], ["N", 0.7925, 0.1368, 0.9539], ["O", 0.6869, 0.219, 0.7427], ["O", 0.0686, 0.2101, 0.9225], ["Ta", 0.7408, 0.4839, 0.87], ["O", 0.2215, 0.8483, 0.9602], ["O", 0.2474, 0.5692, 0.9678], ["Ta", 0.882, 0.7303, 0.9244], ["O", 0.2296, 0.1252, 0.7944], ["O", 0.665, 0.8427, 0.9597], ["O", 0.6912, 0.6958, 0.6817], ["O", 0.7672, 0.3432, 0.8491], ["O", 0.3985, 0.5035, 0.8658], ["O", 0.3168, 0.247, 0.6389], ["Ta", 0.97, 0.3287, 0.6636], ["Ta", 0.8038, 0.0202, 0.8019], ["N", 0.8362, 0.8882, 0.7765], ["O", 0.3611, 0.3401, 0.9109], ["O", 0.9158, 0.52, 0.8866], ["O", 0.561, 0.5952, 0.8183], ["O", 0.4471, 0.6835, 0.6888], ["O", 0.4835, 0.114, 0.7922], ["O", 0.4007, 0.7978, 0.8733], ["O", 0.6983, 0.2385, 0.9017], ["O", 0.1435, 0.6045, 0.857], ["O", 0.3607, 0.7515, 0.9284], ["Si", 0.047, 0.5007, 0.8819], ["O", 0.5577, 0.0938, 0.6753], ["Ta", 0.5313, 0.0488, 0.7569], ["Ta", 0.1848, 0.7008, 0.6573], ["Ta", 0.1673, 0.6389, 0.9427], ["O", 0.3441, 0.4118, 0.6814], ["O", 0.1852, 0.0455, 0.928], ["O", 0.5305, 0.5169, 0.6386], ["O", 0.8064, 0.6664, 0.6343], ["Si", 0.4106, 0.5373, 0.8317], ["O", 0.7506, 0.6303, 0.7785], ["Si", 0.1255, 0.1343, 0.9446], ["N", 0.1561, 0.6035, 0.7767], ["O", 0.3195, 0.8503, 0.6822], ["O", 0.851, 0.0948, 0.8889], ["O", 0.8261, 0.9582, 0.7088]]}, "structure_after_r2scan": {"lattice_angstrom": [[9.567, 5.524, 0.0], [-9.567, 5.524, 0.0], [0.0, 0.0, 46.978]], "sites_fractional": [["Ga", 0.003, 0.5, 0.5984], ["Ga", 0.1622, 0.8296, 0.5947], ["Ga", 0.9999, 0.9998, 0.5956], ["Ga", 0.1622, 0.3301, 0.5983], ["Ga", 0.3334, 0.6706, 0.5966], ["Ga", 0.342, 0.1662, 0.5993], ["Ga", 0.5021, 0.501, 0.5956], ["Ga", 0.6649, 0.8336, 0.5973], ["Ga", 0.494, 0.0112, 0.5968], ["Ga", 0.6752, 0.3352, 0.5981], ["Ga", 0.8326, 0.6665, 0.5963], ["Ga", 0.8344, 0.1683, 0.5985], ["N", 0.1654, 0.6639, 0.5822], ["N", 0.325, 0.9975, 0.5818], ["N", 0.1724, 0.1681, 0.5843], ["N", 0.3329, 0.4994, 0.5852], ["N", 0.5003, 0.8418, 0.5849], ["N", 0.5045, 0.3344, 0.5848], ["N", 0.6641, 0.6665, 0.5823], ["N", 0.832, 0.0005, 0.5841], ["N", 0.6684, 0.1667, 0.5834], ["N", 0.8376, 0.5017, 0.584], ["N", 0.9967, 0.8325, 0.5827], ["N", 0.0001, 0.3333, 0.5834], ["Ga", 0.1658, 0.6656, 0.5416], ["Ga", 0.3322, 1.0, 0.5412], ["Ga", 0.1683, 0.1673, 0.5427], ["Ga", 0.3325, 0.4994, 0.5425], ["Ga", 0.5003, 0.8352, 0.5426], ["Ga", 0.5006, 0.3327, 0.5425], ["Ga", 0.6667, 0.6669, 0.5415], ["Ga", 0.8329, 0.0006, 0.5424], ["Ga", 0.6675, 0.1666, 0.5422], ["Ga", 0.8344, 0.5, 0.5424], ["Ga", 0.9995, 0.8332, 0.5416], ["Ga", 0.9999, 0.3335, 0.5423], ["N", 0.0, 0.5, 0.5283], ["N", 0.1667, 0.8333, 0.5283], ["N", 0.0, 0.0, 0.5283], ["N", 0.1667, 0.3333, 0.5283], ["N", 0.3333, 0.6667, 0.5283], ["N", 0.3333, 0.1667, 0.5283], ["N", 0.5, 0.5, 0.5283], ["N", 0.6667, 0.8333, 0.5283], ["N", 0.5, 0.0, 0.5283], ["N", 0.6667, 0.3333, 0.5283], ["N", 0.8333, 0.6667, 0.5283], ["N", 0.8333, 0.1667, 0.5283], ["Ga", 0.0, 0.5, 0.4867], ["Ga", 0.1667, 0.8333, 0.4867], ["Ga", 0.0, 0.0, 0.4867], ["Ga", 0.1667, 0.3333, 0.4867], ["Ga", 0.3333, 0.6667, 0.4867], ["Ga", 0.3333, 0.1667, 0.4867], ["Ga", 0.5, 0.5, 0.4867], ["Ga", 0.6667, 0.8333, 0.4867], ["Ga", 0.5, 0.0, 0.4867], ["Ga", 0.6667, 0.3333, 0.4867], ["Ga", 0.8333, 0.6667, 0.4867], ["Ga", 0.8333, 0.1667, 0.4867], ["N", 0.1667, 0.6667, 0.473], ["N", 0.3333, 1.0, 0.473], ["N", 0.1667, 0.1667, 0.473], ["N", 0.3333, 0.5, 0.473], ["N", 0.5, 0.8333, 0.473], ["N", 0.5, 0.3333, 0.473], ["N", 0.6667, 0.6667, 0.473], ["N", 0.8333, 1.0, 0.473], ["N", 0.6667, 0.1667, 0.473], ["N", 0.8333, 0.5, 0.473], ["N", 0.0, 0.8333, 0.473], ["N", 1.0, 0.3333, 0.473], ["Ga", 0.1667, 0.6667, 0.4314], ["Ga", 0.3333, 1.0, 0.4314], ["Ga", 0.1667, 0.1667, 0.4314], ["Ga", 0.3333, 0.5, 0.4314], ["Ga", 0.5, 0.8333, 0.4314], ["Ga", 0.5, 0.3333, 0.4314], ["Ga", 0.6667, 0.6667, 0.4314], ["Ga", 0.8333, 1.0, 0.4314], ["Ga", 0.6667, 0.1667, 0.4314], ["Ga", 0.8333, 0.5, 0.4314], ["Ga", 0.0, 0.8333, 0.4314], ["Ga", 1.0, 0.3333, 0.4314], ["N", 0.0, 0.5, 0.4178], ["N", 0.1667, 0.8333, 0.4178], ["N", 0.0, 0.0, 0.4178], ["N", 0.1667, 0.3333, 0.4178], ["N", 0.3333, 0.6667, 0.4178], ["N", 0.3333, 0.1667, 0.4178], ["N", 0.5, 0.5, 0.4178], ["N", 0.6667, 0.8333, 0.4178], ["N", 0.5, 0.0, 0.4178], ["N", 0.6667, 0.3333, 0.4178], ["N", 0.8333, 0.6667, 0.4178], ["N", 0.8333, 0.1667, 0.4178], ["Ga", 0.0, 0.5, 0.3761], ["Ga", 0.1667, 0.8333, 0.3761], ["Ga", 0.0, 0.0, 0.3761], ["Ga", 0.1667, 0.3333, 0.3761], ["Ga", 0.3333, 0.6667, 0.3761], ["Ga", 0.3333, 0.1667, 0.3761], ["Ga", 0.5, 0.5, 0.3761], ["Ga", 0.6667, 0.8333, 0.3761], ["Ga", 0.5, 0.0, 0.3761], ["Ga", 0.6667, 0.3333, 0.3761], ["Ga", 0.8333, 0.6667, 0.3761], ["Ga", 0.8333, 0.1667, 0.3761], ["N", 0.1667, 0.6667, 0.3625], ["N", 0.3333, 1.0, 0.3625], ["N", 0.1667, 0.1667, 0.3625], ["N", 0.3333, 0.5, 0.3625], ["N", 0.5, 0.8333, 0.3625], ["N", 0.5, 0.3333, 0.3625], ["N", 0.6667, 0.6667, 0.3625], ["N", 0.8333, 1.0, 0.3625], ["N", 0.6667, 0.1667, 0.3625], ["N", 0.8333, 0.5, 0.3625], ["N", 0.0, 0.8333, 0.3625], ["N", 1.0, 0.3333, 0.3625], ["H", 0.3333, 1.0, 0.3408], ["H", 0.1667, 0.1667, 0.3408], ["H", 0.3333, 0.5, 0.3408], ["H", 0.5, 0.8333, 0.3408], ["H", 0.6667, 0.6667, 0.3408], ["H", 0.6667, 0.1667, 0.3408], ["H", 0.8333, 0.5, 0.3408], ["H", 0.0, 0.8333, 0.3408], ["H", 1.0, 0.3333, 0.3408], ["Ga", 0.9982, 0.5017, 0.0005], ["Ga", 0.1719, 0.8365, 0.0], ["Ga", 0.995, 0.0005, 0.0025], ["Ga", 0.1789, 0.3334, 0.9992], ["Ga", 0.3272, 0.6558, 0.0021], ["Ga", 0.3247, 0.1743, 0.0003], ["Ga", 0.5064, 0.5017, 0.9985], ["Ga", 0.6639, 0.8325, 0.9993], ["Ga", 0.4991, 0.0035, 0.0001], ["Ga", 0.6721, 0.3345, 0.0027], ["Ga", 0.8357, 0.6676, 0.0005], ["Ga", 0.8299, 0.163, 0.9951], ["N", 0.1668, 0.6697, 0.0148], ["N", 0.3329, 0.008, 0.0128], ["N", 0.1596, 0.1642, 0.0165], ["N", 0.3405, 0.4961, 0.0146], ["N", 0.4944, 0.8306, 0.0121], ["N", 0.5011, 0.3325, 0.013], ["N", 0.668, 0.6684, 0.013], ["N", 0.8271, 0.9992, 0.0135], ["N", 0.6698, 0.165, 0.0143], ["N", 0.8346, 0.5035, 0.0153], ["N", 0.0037, 0.8355, 0.0131], ["N", 0.0032, 0.3315, 0.0099], ["Ga", 0.1664, 0.6673, 0.0557], ["Ga", 0.3333, 0.0015, 0.0549], ["Ga", 0.1659, 0.1666, 0.0566], ["Ga", 0.3343, 0.4986, 0.0556], ["Ga", 0.4996, 0.8332, 0.0547], ["Ga", 0.4999, 0.3334, 0.055], ["Ga", 0.6664, 0.6667, 0.0548], ["Ga", 0.8319, 0.0007, 0.0549], ["Ga", 0.668, 0.1661, 0.0552], ["Ga", 0.8339, 0.501, 0.056], ["Ga", 0.0009, 0.8336, 0.0551], ["Ga", 1.0, 0.3317, 0.0536], ["N", 0.0, 0.5, 0.0689], ["N", 0.1667, 0.8333, 0.0689], ["N", 0.0, 0.0, 0.0689], ["N", 0.1667, 0.3333, 0.0689], ["N", 0.3333, 0.6667, 0.0689], ["N", 0.3333, 0.1667, 0.0689], ["N", 0.5, 0.5, 0.0689], ["N", 0.6667, 0.8333, 0.0689], ["N", 0.5, 0.0, 0.0689], ["N", 0.6667, 0.3333, 0.0689], ["N", 0.8333, 0.6667, 0.0689], ["N", 0.8333, 0.1667, 0.0689], ["Ga", 0.0, 0.5, 0.1106], ["Ga", 0.1667, 0.8333, 0.1106], ["Ga", 0.0, 0.0, 0.1106], ["Ga", 0.1667, 0.3333, 0.1106], ["Ga", 0.3333, 0.6667, 0.1106], ["Ga", 0.3333, 0.1667, 0.1106], ["Ga", 0.5, 0.5, 0.1106], ["Ga", 0.6667, 0.8333, 0.1106], ["Ga", 0.5, 0.0, 0.1106], ["Ga", 0.6667, 0.3333, 0.1106], ["Ga", 0.8333, 0.6667, 0.1106], ["Ga", 0.8333, 0.1667, 0.1106], ["N", 0.1667, 0.6667, 0.1242], ["N", 0.3333, 1.0, 0.1242], ["N", 0.1667, 0.1667, 0.1242], ["N", 0.3333, 0.5, 0.1242], ["N", 0.5, 0.8333, 0.1242], ["N", 0.5, 0.3333, 0.1242], ["N", 0.6667, 0.6667, 0.1242], ["N", 0.8333, 1.0, 0.1242], ["N", 0.6667, 0.1667, 0.1242], ["N", 0.8333, 0.5, 0.1242], ["N", 0.0, 0.8333, 0.1242], ["N", 1.0, 0.3333, 0.1242], ["Ga", 0.1667, 0.6667, 0.1659], ["Ga", 0.3333, 1.0, 0.1659], ["Ga", 0.1667, 0.1667, 0.1659], ["Ga", 0.3333, 0.5, 0.1659], ["Ga", 0.5, 0.8333, 0.1659], ["Ga", 0.5, 0.3333, 0.1659], ["Ga", 0.6667, 0.6667, 0.1659], ["Ga", 0.8333, 1.0, 0.1659], ["Ga", 0.6667, 0.1667, 0.1659], ["Ga", 0.8333, 0.5, 0.1659], ["Ga", 0.0, 0.8333, 0.1659], ["Ga", 1.0, 0.3333, 0.1659], ["N", 0.0, 0.5, 0.1795], ["N", 0.1667, 0.8333, 0.1795], ["N", 0.0, 0.0, 0.1795], ["N", 0.1667, 0.3333, 0.1795], ["N", 0.3333, 0.6667, 0.1795], ["N", 0.3333, 0.1667, 0.1795], ["N", 0.5, 0.5, 0.1795], ["N", 0.6667, 0.8333, 0.1795], ["N", 0.5, 0.0, 0.1795], ["N", 0.6667, 0.3333, 0.1795], ["N", 0.8333, 0.6667, 0.1795], ["N", 0.8333, 0.1667, 0.1795], ["Ga", 0.0, 0.5, 0.2211], ["Ga", 0.1667, 0.8333, 0.2211], ["Ga", 0.0, 0.0, 0.2211], ["Ga", 0.1667, 0.3333, 0.2211], ["Ga", 0.3333, 0.6667, 0.2211], ["Ga", 0.3333, 0.1667, 0.2211], ["Ga", 0.5, 0.5, 0.2211], ["Ga", 0.6667, 0.8333, 0.2211], ["Ga", 0.5, 0.0, 0.2211], ["Ga", 0.6667, 0.3333, 0.2211], ["Ga", 0.8333, 0.6667, 0.2211], ["Ga", 0.8333, 0.1667, 0.2211], ["N", 0.1667, 0.6667, 0.2348], ["N", 0.3333, 1.0, 0.2348], ["N", 0.1667, 0.1667, 0.2348], ["N", 0.3333, 0.5, 0.2348], ["N", 0.5, 0.8333, 0.2348], ["N", 0.5, 0.3333, 0.2348], ["N", 0.6667, 0.6667, 0.2348], ["N", 0.8333, 1.0, 0.2348], ["N", 0.6667, 0.1667, 0.2348], ["N", 0.8333, 0.5, 0.2348], ["N", 0.0, 0.8333, 0.2348], ["N", 1.0, 0.3333, 0.2348], ["H", 0.3333, 1.0, 0.2565], ["H", 0.1667, 0.1667, 0.2565], ["H", 0.3333, 0.5, 0.2565], ["H", 0.5, 0.8333, 0.2565], ["H", 0.6667, 0.6667, 0.2565], ["H", 0.6667, 0.1667, 0.2565], ["H", 0.8333, 0.5, 0.2565], ["H", 0.0, 0.8333, 0.2565], ["H", 1.0, 0.3333, 0.2565], ["Ta", 0.35, 0.3049, 0.8717], ["N", 0.8519, 0.315, 0.6923], ["O", 0.8524, 0.482, 0.7325], ["Ta", 0.6324, 0.7966, 0.7061], ["Ta", 0.1403, 0.4477, 0.7569], ["Ta", 0.747, 0.1754, 0.8656], ["O", 0.8628, 0.8807, 0.9171], ["O", 0.1541, 0.8062, 0.6332], ["O", 0.7245, 0.8583, 0.827], ["O", 0.1697, 0.5146, 0.6797], ["O", 0.5112, 0.4868, 0.9593], ["N", 0.2672, 0.2494, 0.965], ["O", 0.1418, 0.2001, 0.8713], ["O", 0.9749, 0.8486, 0.8138], ["O", 0.2694, 0.498, 0.7274], ["O", 0.0009, 0.5502, 0.9632], ["O", 0.796, 0.612, 0.8431], ["O", 0.1486, 0.7203, 0.7304], ["O", 0.0963, 0.0199, 0.69], ["N", 0.0679, 0.7579, 0.917], ["Si", 0.827, 0.3219, 0.7268], ["Ta", 0.407, 0.0435, 0.8291], ["O", 0.6649, 0.0062, 0.7784], ["Si", 0.429, 0.8607, 0.9055], ["O", 0.3554, 0.636, 0.8268], ["O", 0.5545, 0.9261, 0.7167], ["Si", 0.1881, 0.2388, 0.8022], ["Si", 0.0203, 0.2025, 0.8898], ["O", 0.5103, 0.0367, 0.9617], ["N", 0.6162, 0.7071, 0.7393], ["Si", 0.4544, 0.9697, 0.6979], ["O", 0.954, 0.3233, 0.7462], ["O", 0.7373, 0.5753, 0.9034], ["Si", 0.309, 0.5252, 0.6937], ["O", 0.0272, 0.5029, 0.6376], ["Si", 0.7648, 0.7403, 0.7541], ["O", 0.4166, 0.0389, 0.7251], ["O", 0.4941, 0.2495, 0.9384], ["O", 0.1314, 0.5152, 0.9112], ["O", 0.8935, 0.7618, 0.7329], ["O", 0.301, 0.3505, 0.826], ["Ta", 0.773, 0.7206, 0.8133], ["Ta", 0.6373, 0.1951, 0.9415], ["O", 0.1401, 0.8543, 0.7724], ["O", 0.9929, 0.0313, 0.9638], ["O", 0.0077, 0.0096, 0.6347], ["O", 0.9955, 0.3272, 0.8752], ["Si", 0.2082, 0.7546, 0.7638], ["O", 0.2974, 0.8464, 0.8305], ["N", 0.0304, 0.2013, 0.6876], ["O", 0.0074, 0.6601, 0.6799], ["O", 0.4547, 0.1046, 0.6282], ["O", 0.3753, 0.8528, 0.7659], ["Si", 0.2093, 0.9068, 0.9281], ["Si", 0.418, 0.3404, 0.9435], ["O", 0.5988, 0.9531, 0.9099], ["Si", 0.2984, 0.7154, 0.8472], ["O", 0.513, 0.298, 0.6731], ["O", 0.8429, 0.6894, 0.9619], ["O", 0.0517, 0.0567, 0.7431], ["Si", 0.9951, 0.0584, 0.7098], ["Ta", 0.9689, 0.6568, 0.7169], ["O", 0.6511, 0.7922, 0.6353], ["O", 0.3517, 0.9552, 0.9086], ["O", 0.8146, 0.1315, 0.8322], ["Si", 0.4343, 0.3722, 0.6592], ["O", 0.5451, 0.3564, 0.8688], ["Ta", 0.0556, 0.963, 0.7789], ["O", 0.5545, 0.0668, 0.8517], ["Si", 0.682, 0.6756, 0.6482], ["Si", 0.5634, 0.2044, 0.6538], ["O", 0.017, 0.1241, 0.803], ["Ta", 0.7579, 0.9752, 0.9323], ["Ta", 0.1261, 0.148, 0.6586], ["O", 0.3187, 0.6829, 0.6349], ["O", 0.846, 0.191, 0.6372], ["O", 0.2048, 0.3517, 0.7792], ["O", 0.126, 0.3054, 0.6374], ["O", 0.6942, 0.3237, 0.6365], ["O", 0.7289, 0.3433, 0.9654], ["O", 0.3345, 0.1356, 0.8494], ["N", 0.7926, 0.1339, 0.9542], ["O", 0.6827, 0.2102, 0.7427], ["O", 0.0691, 0.2055, 0.9226], ["Ta", 0.742, 0.4746, 0.8704], ["O", 0.2194, 0.8423, 0.9603], ["O", 0.2458, 0.5623, 0.9683], ["Ta", 0.8816, 0.7249, 0.9243], ["O", 0.2299, 0.1216, 0.7938], ["O", 0.6697, 0.8413, 0.9597], ["O", 0.6911, 0.6873, 0.6821], ["O", 0.7702, 0.3364, 0.8487], ["O", 0.4021, 0.4957, 0.8662], ["O", 0.3185, 0.2434, 0.6388], ["Ta", 0.9693, 0.3233, 0.6636], ["Ta", 0.8017, 0.0098, 0.8016], ["N", 0.838, 0.8842, 0.7763], ["O", 0.3588, 0.3358, 0.9108], ["O", 0.9154, 0.5086, 0.8871], ["O", 0.5624, 0.5843, 0.8186], ["O", 0.4456, 0.6742, 0.6897], ["O", 0.4802, 0.1025, 0.7923], ["O", 0.4003, 0.788, 0.8742], ["O", 0.6998, 0.2319, 0.9016], ["O", 0.1438, 0.5982, 0.8571], ["O", 0.3621, 0.7472, 0.9297], ["Si", 0.0487, 0.4932, 0.8819], ["O", 0.5591, 0.0894, 0.6758], ["Ta", 0.528, 0.0385, 0.7567], ["Ta", 0.1859, 0.6936, 0.6572], ["Ta", 0.1673, 0.6332, 0.9427], ["O", 0.3432, 0.4032, 0.6819], ["O", 0.1855, 0.0397, 0.9283], ["O", 0.5303, 0.5119, 0.6391], ["O", 0.8064, 0.663, 0.6344], ["Si", 0.4129, 0.529, 0.832], ["O", 0.7511, 0.6254, 0.7784], ["Si", 0.127, 0.1304, 0.9445], ["N", 0.1506, 0.5949, 0.7771], ["O", 0.3203, 0.8431, 0.6823], ["O", 0.8519, 0.0896, 0.8893], ["O", 0.8264, 0.9516, 0.7087]]}, "definitions": "The barrier for holes is the channel's valence edge less the insulator's, and that for electrons is the insulator's conduction edge less the channel's. By our own rule, the glass's valence edge passes over one filled level for every 20 anions, which in oxides usually puts it 0.2 to 0.7 eV under the highest, and with nitrogen can put it further. Its conduction edge passes over up to as many empty levels that are spread over fewer than ten atoms.", "run_times": ["r²SCAN and HSE06 on the channel's crystal (4 atoms): 11 s on 16 vCPUs (Intel Xeon).", "melt, quench and vibrations of the glass with PET-MAD, 6 runs (107 atoms): 2,102 to 2,209 s each on 4 vCPUs (AMD EPYC).", "r²SCAN relaxation of the glass in the DFT code, 6 runs (107 atoms): 176 to 230 s each on 16 vCPUs (AMD EPYC, Intel Xeon).", "levels of the glass in the DFT code, once with HSE06 and twice with dielectric-dependent PBE0, 6 runs (107 atoms): 232 to 495 s each on 16 vCPUs (AMD EPYC, Intel Xeon).", "melt and quench of the insulator on the channel with PET-MAD, 10 runs (290 atoms): 1,155 to 1,581 s each on 16 vCPUs (AMD EPYC).", "r²SCAN relaxation of the stack in the DFT code, 10 runs (380 atoms): 465 to 951 s each on 16 vCPUs (AMD EPYC, Intel Xeon)."]}